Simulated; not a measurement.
{"compound": "Mg(C2H12B2N)2(thf)", "formula": "C8H32B4MgN2O", "g_per_mol": 239.9, "ligands_with_charges_guessed_from_their_bond_lengths": {"C2H12B2N": "[BH3-][N+]([BH3-])(C)C, bound by 2 B and 4 H", "thf": "C1CCOC1, bound by 1 O"}, "crystal": "The start is a measured structure (at 193 K, Do Young Kim and Gregory S. Girolami, 2010, doi:10.1021/ic1000667; COD 4315585). As it's used here, it's in Cc and is made of molecules, with 2 C8H32B4MgN2O in a primitive cell.", "method": "Plane-wave PAW DFT in VASP 6.6.1, at 520 eV, without spin–orbit coupling. rev-vdW-DF2 relaxed the crystal, with its cell and in its starting symmetry unless a mode at Γ proved clearly unstable, and the free molecule. r²SCAN-D4, r²SCAN+rVV10 and, in all but the dearest crystals, PBE0-D4 are single points on those structures. The compound is taken to stay this crystal and to evaporate whole: melting, other crystal forms, the loss of a ligand and decomposition weren't calculated, so a value doesn't show that it can be sublimed. Each molecule is in a cube that keeps it over 9 Å from its images, with a dipole correction. The crystal's k-mesh is 2×2×2 for its energies, in a primitive cell of 10.0×9.7×10.6 Å. PBE0's exact exchange is cut off at 7 Å in both phases. No larger or smaller molecule was tried in the vapour. Every method shares rev-vdW-DF2's harmonic vibrations. The crystal has no thermal expansion or disorder, which overstates the entropy of sublimation and the pressure. The gas is ideal, with one conformer and any mirror image. Above its melting point the real pressure is the liquid's, which is lower. The vibrations come from finite differences, of 0.007 Å in the gas and 0.007 Å in the crystal, in a cell of 288 atoms at one k-point, with Phonopy and no dipole–dipole correction. Imaginary modes count as real, and none as under 8 cm⁻¹. By our own approximation, each group that can turn has a weak further spring, so that its entropy tends to a free rotor's and doesn't grow without limit.", "known_errors": ["In a check against measurements, rev-vdW-DF2 met our marks for enthalpies and temperatures, but missed our mark for changes between like compounds. They're mostly halides, carbonyls, cyclopentadienyls and β-diketonates, with no amide or alkoxide. Some vibrations, single points and gases' shapes were redone after its first scores.", "On 69 measured crystals the enthalpy's mean error was 13% in rev-vdW-DF2, 13% in r²SCAN-D4, 19% in r²SCAN+rVV10 and 11% in PBE0-D4, with biases of +8%, +3%, +17% and +3%. Part of that is the measurements', as two of one compound differ by 13% on average, in the 39 that have several. In rev-vdW-DF2 the change between 92 like pairs was off by 14 kJ/mol (81% of its mean size), with the right sign in 40 of the 53 changes of 10 kJ/mol or more.", "On 29, the kelvins at which a measured pressure is reached were off by 8%, 12%, 8% and 12%, in that order of methods, and the pressures by a mean 1.0, 1.6, 1.0 and 1.7 powers of ten. For the 16 metal-organics, hypothetical packings included, log10 of the calculated pressure over the measured one averaged +1.2, +1.9, +0.1 and +2.4, and 9 M(acac)3's entropies of sublimation were 12 to 20% too high, which r²SCAN+rVV10's high enthalpies offset.", "Hypothetical packings were off by 24% in 25 enthalpies and 15% in 6 temperatures, in rev-vdW-DF2. The worst temperature, ZrBr4's, was off by -44%.", "A second DFT program, our DFT code, repeated 44 early crystals' static energies on the same structures. It differed by a mean 1.5% in r²SCAN+rVV10, but was always lower in rev-vdW-DF2: by 4 to 7% for compounds with carbon, and by up to 18% for halides.", "In small crystals, 680 eV (six tested) or finer grids (five) moved the static energies by 0.6% at most. Another 3 Å on the least vacuum and the mesh's least repeat (eleven) moved them by up to 0.3%, or 2% in SbI3. A larger cell for the vibrations moved six crystals' entropies by up to 1.6%, and their lowest optical modes by up to 7%, but in 39 whose first cell had forces of over 0.04 eV/Å it moved the entropy by up to 6%, and in 17 of those a low mode by 10 to 58%. ", "For a random 30 early molecules of over 35 atoms, a longer search of the gas's shapes, from another seed, gained at most 0.6 kJ/mol (0.3% of the static energy). "], "spin": {"net_unpaired_electrons": "0", "about": "No other spin of the crystal's own molecule was calculated."}, "sublimation": [{"change": "Mg(C2H12B2N)2(thf), crystal → Mg(C2H12B2N)2(thf), gas", "static_energy_kJ_per_mol": {"rev-vdW-DF2": 124.2, "r²SCAN-D4": 104.6, "r²SCAN+rVV10": 118.5, "PBE0-D4": 103.5, "range": "20.7 kJ/mol, 18% of their mean size"}, "enthalpy_at_298_K_kJ_per_mol": {"rev-vdW-DF2": 119.7, "r²SCAN-D4": 100.1, "r²SCAN+rVV10": 114.0, "PBE0-D4": 99.1, "range": "20.6 kJ/mol, 19% of their mean size"}, "entropy_at_298_K_and_1_bar_J_per_mol_K": 228, "zero_point_change_kJ_per_mol": -2.9}], "vapour_pressure_over_the_crystal": {"°C": [25, 100, 150, 200], "log10_Pa": {"r²SCAN-D4": [-0.6, 2.9, 4.5, 5.8], "r²SCAN+rVV10": [-3.0, 0.9, 2.8, 4.3], "PBE0-D4": [-0.4, 3.0, 4.7, 5.9]}, "K_at_which_it_is_133_Pa_(1_Torr)": {"rev-vdW-DF2": 424, "r²SCAN-D4": 353, "r²SCAN+rVV10": 403, "PBE0-D4": 350, "range": "74 K, 19% of their mean size"}}, "parts_of_the_first_static_energy_kJ_per_mol": {"parting_the_rigid_molecules_in_rev-vdW-DF2": 130.2, "their_relaxing_in_the_gas_in_rev-vdW-DF2": -6.1, "the_D4_term_of_r²SCAN-D4": 62.7, "the_D4_term_of_PBE0-D4": 98.3}, "in_rev-vdW-DF2": {"mean_bonds_Å": {"measured": {"Mg–O": 2.063, "Mg–B": 2.507}, "relaxed_crystal": {"Mg–O": 2.039, "Mg–B": 2.516}, "gas": {"Mg–O": 2.07, "Mg–B": 2.51}}, "crystal": {"density_g_per_cm3": 0.976, "short_contacts_between_molecules_Å": {"B···H": 2.81, "H···H": 2.23, "C···H": 2.94}, "lowest_optical_modes_at_Γ_cm-1": "33 34 34 48 48 50 53 60 65 69 73 73", "space_group": "Cc", "hall_symbol": "C -2yc", "cell_Å_and_degrees": [10.004, 16.711, 10.572, 90.0, 112.56, 90.0], "fractional_sites": "Mg 0.6324 0.8663 0.5532; O 0.5519 0.8979 0.3515; N 0.9322 0.9349 0.6804; N 0.3910 0.7729 0.6096; C 0.5661 0.8454 0.2457; C 0.4464 0.9609 0.2868; C 0.4618 0.8787 0.1090; C 0.3521 0.9262 0.1485; C 0.9852 0.9888 0.5978; C 0.5479 0.4271 0.8193; C 0.7793 0.2137 0.5303; C 0.3910 0.7792 0.7499; B 0.7904 0.9719 0.6907; B 0.3967 0.3492 0.6097; B 0.3543 0.8574 0.5342; B 0.5458 0.7450 0.6200; H 0.5362 0.7845 0.2650; H 0.6799 0.8471 0.2569; H 0.5058 0.0147 0.2770; H 0.3880 0.9733 0.3542; H 0.5197 0.9185 0.0640; H 0.4109 0.8300 0.0361; H 0.2975 0.9735 0.0746; H 0.2703 0.8859 0.1600; H 0.9000 0.9954 0.4951; H 0.0817 0.9621 0.5886; H 0.5122 0.5479 0.6473; H 0.5102 0.3883 0.8829; H 0.0753 0.9867 0.8668; H 0.1449 0.9001 0.8109; H 0.7834 0.2064 0.4286; H 0.6713 0.2360 0.5180; H 0.8003 0.1557 0.5841; H 0.4251 0.7220 0.8051; H 0.2815 0.7952 0.7431; H 0.4672 0.8264 0.8061; H 0.7418 0.9232 0.7504; H 0.8134 0.0356 0.7510; H 0.3513 0.3065 0.6789; H 0.5025 0.3197 0.5977; H 0.4616 0.9023 0.5912; H 0.2523 0.8888 0.5511; H 0.5733 0.6766 0.6598; H 0.7023 0.9833 0.5719; H 0.8040 0.8588 0.4932; H 0.3320 0.8473 0.4140; H 0.6342 0.7896 0.7035; H 0.5518 0.7516 0.5047"}, "gas": {"Mg(C2H12B2N)2(thf)": {"search": "The learned potential OrbMol-v2 relaxed 16 shaken starts, with any groups turned, and no other isomer tried. DFT relaxed the shape that it has in the crystal's start, and the potential's lowest. The first ended lower, by 1.8 kJ/mol.", "ligand_atoms_at_bonding_distance": "Mg has 4 B and 7 H and 1 O", "dipole_D": 3.93, "symmetry_within_0.3_Å": {"symmetry_number": 1, "is_chiral": true}, "lowest_modes_cm-1": "35 37 47 55 64 72 97 106 118 141 162 197", "structure_Å": "Mg -0.461 -0.154 -0.064; O 1.604 -0.251 0.037; N -1.180 2.322 1.711; N -1.443 -2.248 -1.942; C 2.332 -0.660 1.236; C 2.484 0.526 -0.842; C 3.797 -0.482 0.873; C 3.749 0.759 -0.028; C -0.637 2.875 2.978; C -2.420 3.063 1.364; C -0.591 -3.100 -2.808; C -2.868 -2.590 -2.185; B -0.093 2.496 0.554; B -1.527 0.786 1.889; B -1.201 -0.715 -2.290; B -1.088 -2.512 -0.407; H 2.035 -1.694 1.461; H 2.030 0.002 2.066; H 1.957 1.450 -1.116; H 2.667 -0.082 -1.744; H 4.430 -0.348 1.762; H 4.165 -1.356 0.312; H 3.642 1.670 0.582; H 4.636 0.868 -0.666; H 0.241 2.289 3.276; H -1.400 2.813 3.769; H -0.336 3.923 2.828; H -2.785 2.710 0.391; H -2.201 4.138 1.297; H -3.192 2.881 2.129; H 0.462 -2.847 -2.629; H -0.833 -2.918 -3.866; H -0.754 -4.161 -2.562; H -3.043 -3.648 -1.941; H -3.123 -2.399 -3.239; H -3.498 -1.963 -1.541; H -0.473 1.816 -0.427; H -0.044 3.653 0.179; H -2.171 0.453 0.891; H -2.183 0.561 2.883; H -1.928 -0.049 -1.544; H -1.455 -0.452 -3.445; H -1.284 -3.666 -0.090; H 0.977 2.101 0.982; H -0.458 0.150 1.959; H -0.007 -0.470 -2.070; H -1.806 -1.770 0.265; H 0.102 -2.234 -0.255"}}}, "run_times": ["r²SCAN single point on a molecule, to choose its spin, in VASP (48 atoms): 48 s on 16 vCPUs (Intel Xeon).", "rev-vdW-DF2 relaxation of a crystal and its cell in VASP (96 atoms): 4,870 s on 16 vCPUs (AMD EPYC).", "rev-vdW-DF2 force constants of a crystal by finite differences in VASP, 12 runs (288 atoms): 1,636 to 2,896 s each on 32 vCPUs (AMD EPYC, Intel Xeon).", "phonons and free energies from the force constants, in Phonopy (96 atoms): 3 s on 4 vCPUs (Intel Xeon).", "single points on a crystal, up to r²SCAN+rVV10, in VASP (96 atoms): 551 s on 16 vCPUs (Intel Xeon).", "single points on a crystal, up to PBE0, in VASP (96 atoms): 7,777 s on 16 vCPUs (Intel Xeon).", "rev-vdW-DF2 single point on a molecule in its crystal's shape, in VASP (48 atoms): 117 s on 16 vCPUs (AMD EPYC).", "a search of a molecule's shapes, with the learned potential OrbMol-v2 (48 atoms): 77 s on 8 vCPUs (Intel Xeon).", "rev-vdW-DF2 relaxation of a molecule in VASP, 2 runs (48 atoms): 559 to 2,890 s each on 16 vCPUs (AMD EPYC).", "rev-vdW-DF2 force constants of a molecule by finite differences in VASP, 8 runs (48 atoms): 1,767 to 3,413 s each on 16 vCPUs (AMD EPYC, Intel Xeon).", "single points on a molecule, up to r²SCAN+rVV10, in VASP (48 atoms): 448 s on 16 vCPUs (AMD EPYC).", "single points on a molecule, up to PBE0, in VASP (48 atoms): 232 s on 16 vCPUs (AMD EPYC)."]}